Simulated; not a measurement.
{"formula": "Rb3Nb3O6(BO3)2", "space_group": "P31m", "property": "refractive index and optical absorption", "method": {"name": "r²SCAN by independent particles, moved to HSE06's gap, without excitons, local fields, phonons or spin–orbit coupling", "program": "dft", "known_error": "In our tests on 54 crystals with direct gaps over 1.2 eV, it missed the refractive index measured below the gap by 3% on average, while Abbe numbers were about a quarter too high, and absorption near the edge was often only half the measured."}, "notes": ["The onsets share the error of HSE06's gap. In our tests on 35 oxides of early transition metals to which it gave over 4 eV, HSE06's gap was always wider than the measured one, mostly an edge of absorption, by 1.0 eV on average.", "The remaining notes are on the crystal's structure and ground state.", "In a wide-gap oxide of Ti, V, Nb, Ta, Mo or W, the gap in r²SCAN is typically 0 to 15% below the measured edge of absorption, by our tests."], "values": {"refractive_index_at_long_wavelengths": 1.98, "electronic_permittivity": 3.92, "refractive_index_at_589_nm": 2.04, "refractive_index_at_589_nm_by_polarisation": {"across c": 2.04, "along c": 2.02}, "birefringence_at_long_wavelengths": 0.016, "birefringence_at_589_nm": 0.024, "abbe_number": 25, "onset_of_direct_absorption_at_1_per_μm_eV": 4.6, "onset_above_band_gap_eV": 0.54, "onset_of_direct_absorption_at_10_per_μm_eV": 4.88, "direct_absorption_at_589_nm_per_μm": 0, "efficiency_of_an_ideal_solar_cell_0.5_μm_thick_by_direct_absorption_percent": 0.0}, "structure": {"cell": {"a": 8.85, "c": 4.02}, "sites": [["Rb", "3c", 0.404, 0, 0], ["Nb", "3c", 0.7549, 0, 0.4731], ["B", "2b", "1/3", "2/3", 0.5148], ["O", "3c", 0.1752, 0, 0.5109], ["O", "3c", 0.7404, 0, 0.0186], ["O", "6d", 0.1916, 0.6907, 0.5153]], "relaxed_in": "r²SCAN", "starting_structure": "a guess, made by putting other elements into another crystal's structure, and relaxing or resizing it with learned potentials"}, "ground_state": {"method": "r²SCAN", "program": "dft", "energy_above_hull_meV_per_atom": 0, "magnetic_order": "none"}, "notes_on_the_results": {"notes": ["Every transition is moved up by 1.04 eV, which makes the least direct gap 4.11 eV, as in HSE06. The band gap in HSE06 is 4.06 eV, and without phonons nothing is absorbed between the two.", "The transition across r²SCAN's least direct gap, at Γ, is weak: its Kane energy 2|p|²/m is 0.05 eV, as a mean over polarisations (0.00 across c and 0.14 along c). The first transition at that point whose mean Kane energy is 1 eV or more lies 0.73 eV higher.", "Direct absorption that is under 1 per μm, but can still matter in a thick piece, begins at the least direct gap of 4.11 eV.", "Some polarisation reaches 1 per μm at 4.54 eV, and at 5.04 eV all of them do, a spread of 0.50 eV. By axis, it is first reached at 4.54 eV across c and 5.04 eV along c.", "Up to 11 eV, the mean ε₂, smoothed by 0.1 eV, has peaks of 5.6 at 5.3 eV, 6.6 at 6.5 eV and 3.0 at 10.3 eV."]}, "run_times": {"this_property": ["HSE06 single point with band energies (20 atoms, 24 k-points, bands at 1 k-point): 34 s on 16 vCPUs (Intel Xeon).", "r²SCAN single point with independent-particle optics (20 atoms, 81 k-points, 147 bands, k·p interpolation between the k-points): 90 s on 4 vCPUs (Intel Xeon).", "r²SCAN single point with independent-particle optics (20 atoms, 81 k-points, 1 k-point for the optics, 47 empty bands): 40 s on 4 vCPUs (Intel Xeon).", "Together these used 18 vCPU-minutes."]}}